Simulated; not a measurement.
{"formula": "SiC", "space_group": "P6_3mc", "property": "point defect", "of": {"defect": "O on C's site", "site": ["C", "2b", "1/3", "2/3", 0.4381]}, "method": {"name": "HSE06 supercell at one k-point, with the atoms relaxed from where r²SCAN left them after a search in PBEsol, and corrected for its size, with r²SCAN's changes of energy in a larger supercell of 184 atoms", "program": "VASP 6.6.1, with our DFT code for the band gap and the permittivities, and pydefect 0.10.1 for the correction", "known_error": "This sort of defect wasn't checked systematically, but donors' levels deeper than 0.1 eV were 0.3 eV from measured ones on average, and anion vacancies' 0.5 eV; those tests had no larger supercell and no relaxation in the hybrid. This method failed a later check on impurities of many sorts, though it would have passed without the cases in Ge. It missed 11 of 52 measured levels, and we allowed at most a fifth. With each missed one put at a band edge, it was off by 17% of the gap on average, and a guess of mid-gap by 24%. That leaves out 54 more, which it hadn't settled or hadn't been run for. Of the 33 in hosts other than Ge it missed 2, and was off by 9%, against that guess's 24%."}, "notes": ["Only the nearest neighbours are listed, so longer bonds may be left out. An element's sites are numbered in the order in which the structure lists them.", "The remaining notes are on the crystal's structure and ground state.", "A crystal with this formula and space group has been made, but this one began from another, predicted structure, and needn't have the same arrangement of atoms.", "The gap in r²SCAN is typically 20 to 30% too narrow, by our tests."], "caution": "Some of these results are doubtful; see the notes after them.", "values": {"host_band_gap_eV": 3.14, "stable_charges": [2, 1, 0], "further_charges_may_be_stable": true, "transition_levels": [{"charges": "+2/+1", "above_valence_band_eV": 2.12, "below_conduction_band_eV": 1.03}, {"charges": "+1/0", "above_valence_band_eV": 2.52, "below_conduction_band_eV": 0.62}], "capture_of_a_carrier": {"charge_before": 1, "captures": "hole", "zero_phonon_line_eV": 2.12, "relaxation_energy_eV": 0.53, "mean_phonon_energy_meV": 69, "huang_rhys_factor": 7.6, "classical_barrier_to_nonradiative_capture_eV": 1.2, "emission_peak_if_radiative_eV": 1.59, "emission_width_at_300_K_eV": 0.48}}, "structure": {"cell": {"a": 3.078, "c": 10.076}, "sites": [["Si", "2a", 0, 0, 0], ["Si", "2b", "1/3", "2/3", 0.2501], ["C", "2a", 0, 0, 0.1874], ["C", "2b", "1/3", "2/3", 0.4381]], "relaxed_in": "r²SCAN", "starting_structure": "a calculated one from the Alexandria database"}, "ground_state": {"method": "r²SCAN", "program": "our DFT code", "energy_above_hull_meV_per_atom": 0, "magnetic_order": "none"}, "notes_on_the_results": {"notes": ["Charges from +2 to 0 were calculated, in a supercell of 96 atoms whose images lie 10.1 Å apart. There, at one mean-value k-point, away from Γ, VASP relaxed 20 defect structures with PBEsol, and then, with r²SCAN, the best at each charge that the defect held. A relaxation stops, often at its first step in the second functional, once it is predicted to gain under 4 meV more in the first or 8 meV in the second, and that gain is counted. One that runs out of steps may have up to 50 meV left. The size correction (after Kumagai and Oba) uses a static permittivity of 9.8 to 10.4 by axis. Each of two sites of C had its own search through the charges. The numbers here are for the site C2, on which the defect costs least in r²SCAN, to within 0.05 eV, at a charge of 0.", "VASP then relaxed the perfect cell and three of the defect's structures in HSE06, on the same lattice. The perfect cell's atoms hardly moved. The valence-band top is the perfect cell's highest level, moved by r²SCAN's step from its k-point to the true top, and the gap of 3.1 eV is HSE06's by our DFT code.", "With r²SCAN, VASP also relaxed the states that are stable or nearly so in a larger supercell, of 184 atoms whose images lie 13.0 Å apart, and corrected them likewise. That changed their energies by −0.04 eV at +2, 0.00 eV at +1 and +0.01 eV at 0. HSE06 wasn't run in that cell, and its energies at those charges are given the same changes.", "As the Fermi level rises through the gap, the defect's charge goes from +2 to +1, then 0. (+2/+1) lies 2.12 eV above the valence-band top and 1.03 eV below the conduction-band bottom. (+1/0) lies 2.52 eV above the valence-band top and 0.62 eV below the conduction-band bottom. No negative state was found to be stable in the gap.", "Counting from the valence-band top, the study from r²SCAN's energies, in the same gap, has (+2/+1) at 2.17 eV; (+1/0) at 2.65 eV.", "At a charge of +2, it has 4 Si at 1.99 to 2.02 Å, where C had 4 Si at 1.89 Å. At a charge of +1, with one unpaired electron and 53% of the atoms' spin on one Si, it has 3 Si at 1.85 Å, where C had 4 Si at 1.89 Å, and lies 0.4 Å off the site. At a charge of 0, it has 3 Si at 1.76 to 1.84 Å, where C had 4 Si at 1.89 Å, and lies 0.7 Å off the site.", "The defect's own relaxation in HSE06 gained 0.00 eV at +2, 0.01 eV at +1 and 0.02 eV at 0.", "At a charge of +1 the defect can capture a hole from the valence-band top, which frees 2.12 eV. The atoms then move, by 2.1 amu^½ Å in mass-weighted distance, and give 0.53 eV to phonons, so the emission peaks at 1.59 eV. Of that relaxation, 0.09 eV is the correction for the cell's size, mostly for the ions' polarisation beyond it. The motion and its forces are only those within the cell. By the forces that set off that motion, the phonons' mean energy is 69 meV, and so the Huang–Rhys factor is 7.6. That makes the band 0.45 eV wide at half its height in the cold, and 0.48 eV at 300 K. The two states' parabolas cross 1.2 eV up, which is the classical barrier to capture without light. Any error in HSE06's gap passes into these energies. Stiff modes rule the phonons' mean energy, so the Huang–Rhys factor is a lower bound. In our one test, HSE06 put the emission of C in GaN 0.6 eV too low.", "No run was made at a negative charge, since the search stops where PBEsol shows no level of the defect's own for more electrons, so such a state isn't ruled out.", "The levels on the other site are only for information, and are from r²SCAN's energies in the first supercell, counted from HSE06's valence-band top. On C1 it costs 0.10 eV more in mid-gap, and has (+2/+1) at 2.15 eV; (+1/0) at 2.48 eV.", "HSE06 often makes so wide a gap too narrow, by a few tenths of an eV or, in the widest, by over 2 eV, so levels may lie further from one edge or both than is given, and one just inside the true gap may be missed.", "The remaining notes are on the crystal's structure and ground state.", "Another structure of this formula is level with the crystal within the error of its estimate. The estimate rests on a stored DFT result in VASP's r²SCAN, shifted by a fit to the scale of our DFT code's r²SCAN. Only the shift depends on a structure that a learned potential relaxed."]}, "run_times": {"this_property": ["Our DFT code, r²SCAN single point (8 atoms, 192 k-points): 10 s on 4 vCPUs (Intel Xeon).", "Our DFT code, HSE06 single point with band energies (8 atoms, 192 k-points, bands at 2 k-points): 10 s on 16 vCPUs (Intel Xeon).", "Our DFT code, r²SCAN single point with band energies (8 atoms, 300 k-points, bands at 4 k-points): 7 s on 4 vCPUs (Intel Xeon).", "Our DFT code, r²SCAN DFPT Γ-point phonons, permittivity and Born charges with their ground state (8 atoms, 192 k-points, 192-point k-mesh for the density and further k-points of its own for the field's response): 13 s on 16 vCPUs (Intel Xeon).", "pydefect, finite-size charge corrections, 18 runs: 2 to 4 s each on 4 vCPUs (AMD EPYC), summing to 40 s.", "Its runs, timed or not, include those on the perfect crystal, and the semilocal search for the defect's structures."]}}